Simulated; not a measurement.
{"property": "capture of carriers at a defect's level", "host": "zinc-blende CdTe", "formula": "CdTe", "space_group": "F-43m", "defect": "W on a site of Cd", "symbol": "W_Cd", "level": "(+1/0)", "series": ["Capture at the levels of W_Cd in zinc-blende CdTe", "Capture at the (+1/0) level of W_Cd in zinc-blende CdTe, alone and with a neighbouring defect", "Capture at the (+1/0) level of defects on a site of Cd in zinc-blende CdTe", "Capture at the (+1/0) level of W on a cation's site, in several hosts"], "method": "Every value is calculated by DFT, and not measured, in our plane-wave PAW DFT code. Each is under its method's name: the screened hybrid HSE06; DD-r²SCAN, which is r²SCAN with a share of 1/ε∞ = 0.133 of unscreened exact exchange; the middle-range hybrid HISS; or plain r²SCAN, whose gap is too narrow. The cell has 216 sites, on r²SCAN's lattice, with one mean-value k-point and smooth cutoffs centred on 330 eV (HSE06 and HISS) and 540 eV (DD-r²SCAN and r²SCAN). The defect's runs and the band edges take large frozen cores for Cd and Te. Each charge's start came from a search of many sites, shapes and spins in r²SCAN and HSE06. HSE06 relaxed those starts. To find two states that a downhill path joins, one charge's structure is then given the other charge and relaxed. Each method relaxed both states at those spins, and followed each along the line through the minima, with closed shells kept unpolarised. Lower electronic states were searched for at both minima's structures, and not at the other points. The points take a looser SCF tolerance than the default, which moved a test's energy by under 0.2 meV. Where the carrier leaves its orbital on the defect, the difference of the two curves is extended as a straight line. Levels have Kumagai and Oba's correction (Phys. Rev. B 89, 195205), and count from that method's own band edges. The ions beyond the cell are added, as a second vibration that a point charge displaces, to the relaxation energies, Huang–Rhys factors, light, barriers and cross-sections. Cross-sections follow Alkauskas, Yan and Van de Walle (Phys. Rev. B 90, 075202), on each method's anharmonic curves. All take HSE06's electron–phonon coupling with the bands within 26 meV of the edge, uncorrected for the cell's charge, and a point charge's Sommerfeld factor at HSE06's harmonic mean mass. That analysis is by our own code. There is no spin–orbit coupling, dispersion term, vibrational entropy or narrowing of the gap by vibrations.", "lab_check": {"result": "This kind missed most of the marks that were set before it was compared with measurements. Only its levels passed. The figures are HSE06's, mostly for Si, Ge and GaN, and no gate oxide or silicon nitride was checked.", "levels": "Passed in HSE06 and DD-r²SCAN, and missed in the other two. 55 of 57 were found, and missed by 0.13 eV on average (10% of the gap), and by up to 0.67. DD-r²SCAN's missed by 0.13, HISS's by 0.18 and r²SCAN's by 0.28. Differences within a host missed by 0.14 eV, which is 90% of their mean size, though those over 0.2 eV had the right sign in 93% of pairs. The only three in oxides (Ga₂O₃ and ZnO) were all about 0.4 eV too shallow (34 to 71% of their depth). HSE06's gaps of GaN and AlN are 8% too narrow, and the other hybrids' 5 to 16% too wide. Oxides' gaps may be further off.", "relaxation_energies": "Missed. 20 were too large by 0.17 eV on average (53% of the measured mean), as an offset and not a factor, and the other hybrids' were larger still. In GaN about 0.07 eV of that comes from how the measured ones are defined. Changes within a host were good to 28%, and those over 0.1 eV had the right sign in 96% of pairs. Ten phonon energies were 37% too low, largely as they leave out the ions beyond the cell.", "light": "Missed. All 16 energies were too low, by 0.45 eV on average (17%; DD-r²SCAN's missed by 12% and HISS's by 11%) and by up to 1.3 in ZnO, though changes over 0.2 eV within a host all had the right sign. Ten widths in GaN were within 11% on average, but their order was unreliable.", "cross_sections": "Missed badly. 30 of 44 got a value. The 16 that release under three times their relaxation energy were off by a median factor of 10, and by up to 10⁵. The other 14 were off by a median factor of about 6,000, and by up to 10¹⁰ or more, nearly all too low, as were all 7 at attractive centres.", "barriers": "Missed. The cross-sections' own had a value for only 11, which missed by 0.02 eV on average, or as much as their size. Of the 16 classical barriers on the curves, 8 were under 0.1 eV, and the rest were 0.12 to 2.3 eV. So a high barrier or a small cross-section here doesn't show that the real capture is slow."}, "known_error": "A random sample, of 69 levels of 25 defects, was repeated in HSE06 in a cell about twice as large, at one k-point. In gaps over 2 eV the levels moved by 0.3% of the gap on average, the relaxation energies by 1.5% of their mean and the barriers by 5% of theirs. In narrower gaps those were 1.3%, 7% and 27%, the last mostly in a few cases. Cross-sections typically moved under twofold, but at worst by over 10⁵ (in Ge). By the later, fuller set of those repeats, about one in nine distances between the minima, and one in seven Huang–Rhys factors, moved by 10% or more. Searching 26 crossings in all coordinates changed their barriers by about 20% of their mean, and lowered 5 by over 0.1 eV. In a small cell, VASP's HSE06 repeated 172 sums of the two relaxation energies to 0.3% of their mean in the wider gaps, and to 0.5% in the narrower. In one more it ended in another electronic state, and was 55% higher. A barrier that rests on an extended curve is rough. Searching 47 defects again, with three times the random moves, found a state that was over 0.1 eV lower at 5 of their 154 stable charges (3%), all in oxides.", "definitions": "Q is the mass-weighted distance along the straight line from the higher charge's minimum (x = 0) to the lower's (x = 1). A charge's relaxation energy is its energy at the other's structure above its own minimum. Its phonon energy is from the cell's curvature along Q about that minimum, and its Huang–Rhys factor counts the phonons in its relaxation. A barrier on the curves is the least classical energy at which the two states meet, with the carrier at its band's edge. Tunnelling or a crossing off the line can make a real activation energy far lower, and a repulsive centre's field adds to it. Marcus's is (released − λ)²/4λ, for the mean relaxation energy λ, where the two are within twofold. A capture is inverted if it releases more than the final charge's relaxation energy. Light's energies are vertical ones, between the level and that band's edge. They're given where they lie in the gap and both charges keep the carrier on the defect, and don't show that it glows. A width is at half height, for a Gaussian. It takes one vibration along the line for all those in the cell, and so is narrower than they would give wherever soft and stiff ones both take part. A cross-section is for direct capture by many phonons alone, into one final structure, and is the coefficient over √(3kT/m), with the density-of-states mass. It leaves out capture through excited or hydrogen-like states, other vibrations, Auger capture and light, so a real one can be far larger. The carrier is taken to be in its band, though many oxides trap holes by themselves. A host's atom between the sites, with an empty site beside it, has sometimes just swung aside by about 1 Å, with its bonds whole. A small v is a vacancy.", "band_gap_eV": {"HSE06": 1.51, "DD-r²SCAN": 1.8, "HISS": 1.85, "r²SCAN": 1.17}, "level_above_valence_band_eV": {"HSE06": 1.25, "DD-r²SCAN": 1.39, "HISS": 1.31, "r²SCAN": 1.13}, "distance_between_the_minima_u½Å": {"HSE06": 7.99, "DD-r²SCAN": 7.88, "HISS": 7.45, "r²SCAN": 7.17}, "longest_move_of_an_atom_Å": {"HSE06": 0.23, "DD-r²SCAN": 0.23, "HISS": 0.22, "r²SCAN": 0.21}, "part_of_each_relaxation_energy_from_ions_beyond_the_cell_eV": 0.04, "states": [{"charge": 1, "net_spin_μB": 3, "structure_in_HSE06": "One W lies on a 4-fold site of Cd, with 4 Te at 2.69 to 2.70 Å.", "relaxation_energy_eV": {"HSE06": 0.28, "DD-r²SCAN": 0.29, "HISS": 0.29, "r²SCAN": 0.25}, "phonon_energy_meV": {"HSE06": 6, "DD-r²SCAN": 6, "HISS": 6, "r²SCAN": 6}, "Huang_Rhys_factor": {"HSE06": 42.0, "DD-r²SCAN": 43.0, "HISS": 42.0, "r²SCAN": 37.0}}, {"charge": 0, "net_spin_μB": 4, "structure_in_HSE06": "One W lies on a 4-fold site of Cd, with 4 Te at 2.75 Å.", "relaxation_energy_eV": {"HSE06": 0.26, "DD-r²SCAN": 0.25, "HISS": 0.29, "r²SCAN": 0.21}, "phonon_energy_meV": {"HSE06": 6, "DD-r²SCAN": 6, "HISS": 7, "r²SCAN": 6}, "Huang_Rhys_factor": {"HSE06": 38.0, "DD-r²SCAN": 37.0, "HISS": 38.0, "r²SCAN": 33.0}}], "electron_capture": {"reaction": "W_Cd(+1) + e⁻ → W_Cd(0)", "centre": "attractive", "energy_released_eV": {"HSE06": 0.26, "DD-r²SCAN": 0.41, "HISS": 0.53, "r²SCAN": 0.04}, "barrier_rests_on_an_extended_curve_in": "DD-r²SCAN and HISS", "barrier_on_the_curves_eV": {"HSE06": 0.0, "DD-r²SCAN": 0.03, "HISS": 0.07, "r²SCAN": 0.04}, "Marcus's_barrier_eV": {"HSE06": 0.0, "DD-r²SCAN": 0.02, "HISS": 0.05, "r²SCAN": 0.04}, "emitted_light_eV": {"DD-r²SCAN": 0.16, "HISS": 0.25}, "its_width_at_0_K_eV": {"DD-r²SCAN": 0.1, "HISS": 0.11}, "absorbed_light_that_frees_the_carrier_eV": {"HSE06": 0.54, "DD-r²SCAN": 0.7, "HISS": 0.83, "r²SCAN": 0.29}, "doubts_on_the_cross_section": "The coupling along the line is very weak, as it is where symmetry forbids it, so other vibrations, or a band just past the edge, may carry the capture. The coupling is that of one of several orbitals of nearly the same energy, so the carrier's own may differ. An attractive centre often captures much faster through its hydrogen-like states.", "direct_multiphonon_cross_section_at_300_K_cm²": {"HSE06": 5.3e-18, "DD-r²SCAN": 2.4e-18, "HISS": 6.1e-19, "r²SCAN": 3.8e-19}, "its_range_among_the_hybrids_in_decades": 0.9, "in_HSE06": {"coupling_eV_per_u½Å": 0.0, "coupling_taken_at": "W_Cd(0)", "Sommerfeld_factor_at_300_K": 4.8, "coefficient_at_300_K_cm³_per_s": 2e-10, "cross_section_cm²": {"150 K": 1.4e-17, "450 K": 2.9e-18}, "its_activation_energy_near_300_K_eV": -0.04}}, "hole_capture": {"reaction": "W_Cd(0) + h⁺ → W_Cd(+1)", "centre": "neutral", "energy_released_eV": {"HSE06": 1.25, "DD-r²SCAN": 1.39, "HISS": 1.31, "r²SCAN": 1.13}, "barrier_rests_on_an_extended_curve_in": "HSE06, DD-r²SCAN, HISS and r²SCAN", "barrier_on_the_curves_eV": {"HSE06": 1.09, "DD-r²SCAN": 1.33, "HISS": 1.12, "r²SCAN": 0.87}, "Marcus's_barrier_eV": {"HSE06": 0.89, "DD-r²SCAN": 1.17, "HISS": 0.91, "r²SCAN": 0.88}, "emitted_light_eV": {"HSE06": 0.97, "DD-r²SCAN": 1.1, "HISS": 1.02, "r²SCAN": 0.88}, "its_width_at_0_K_eV": {"HSE06": 0.11, "DD-r²SCAN": 0.11, "HISS": 0.11, "r²SCAN": 0.11}, "absorbed_light_that_frees_the_carrier_eV": {"HSE06": 1.51, "DD-r²SCAN": 1.64, "HISS": 1.6}, "doubts_on_the_cross_section": "In HSE06 the capture releases over three times its relaxation energy, where one vibration gives far too little, and other routes usually take over. The coupling is that of one of several orbitals of nearly the same energy, so the carrier's own may differ.", "direct_multiphonon_cross_section_at_300_K_cm²": {"HSE06": "under 1e-24", "DD-r²SCAN": "under 1e-24", "HISS": "under 1e-24", "r²SCAN": "under 1e-24"}}, "agreement_between_methods": {"the_level_lies": {"in the gap's upper half": "HSE06, DD-r²SCAN, HISS and r²SCAN"}, "the_lower_barrier_on_the_curves_is": {"the electron's": "HSE06, DD-r²SCAN, HISS and r²SCAN"}, "the_electron's_capture_is": {"inverted": "HSE06, DD-r²SCAN and HISS", "not inverted": "r²SCAN"}, "the_hole's_capture_is": {"inverted": "HSE06, DD-r²SCAN, HISS and r²SCAN"}, "range_of_λ_among_the_hybrids_as_percent_of_its_mean": 8}, "atoms_in_HSE06": {"orbital_that_takes_the_carrier": "By Löwdin's projections at x = 0.5 and one k-point, which can make like atoms differ, it has 57% on W1 (mostly d), 11% on Te3 (mostly p) and 11% on Te2 (mostly p), and 2% on the half of the atoms that is furthest from the defect.", "bonds_and_near_distances_that_change_most_Å_from_+1_to_0": ["Cd5–Te2 2.923 → 2.843", "Cd4–Te3 2.923 → 2.844", "Cd3–Te1 2.923 → 2.844", "Te1–W1 2.692 → 2.755", "Cd1–Te1 2.923 → 2.861", "Cd2–Te1 2.923 → 2.861"], "columns": "atom | place at x = 0, in Å from the defect's middle | move to x = 1, in Å | moments at x = 0 and 1, in μB | Bader charges likewise", "nearest_atoms": ["W1 | 0.00 0.00 0.00 | 0.10 -0.11 0.12 | 2.37 3.12 | 0.89 0.73", "Te1 | -1.56 1.55 -1.55 | 0.02 -0.02 0.18 | 0.07 0.10 | -0.69 -0.65", "Te2 | -1.34 -1.66 1.66 | -0.19 -0.11 -0.08 | 0.06 0.10 | -0.60 -0.64", "Te3 | 1.66 1.34 1.66 | 0.10 0.19 -0.08 | 0.07 0.10 | -0.60 -0.64", "Te4 | 1.66 -1.66 -1.34 | 0.09 -0.10 0.00 | 0.07 0.10 | -0.60 -0.64", "Cd1 | 0.16 3.23 -3.23 | -0.06 -0.08 0.14 | 0.01 0.02 | 0.62 0.62", "Cd2 | -3.23 -0.16 -3.23 | 0.09 0.07 0.14 | 0.01 0.02 | 0.62 0.62", "Cd3 | -3.23 3.23 0.16 | -0.01 0.01 -0.01 | 0.01 0.03 | 0.62 0.62", "Cd4 | 3.36 3.13 0.09 | 0.10 0.11 -0.02 | 0.02 0.03 | 0.62 0.61", "Cd5 | -3.13 -3.36 0.09 | -0.11 -0.11 -0.02 | 0.02 0.03 | 0.62 0.61"]}, "curves_in_HSE06": {"columns": "x | Q in u½Å | the cell's energy in eV above its own minimum, of W_Cd(+1) | of W_Cd(0). Brackets mark a point that the curve leaves out, as one charge's electrons are changing their state there or before it, and a dash one that wasn't obtained.", "points": ["-2.81 | -22.46 | 2.619 | –", "-2.11 | -16.84 | 1.412 | –", "-1.42 | -11.37 | 0.617 | –", "-0.76 | -6.05 | 0.166 | (0.607)", "0.00 | 0.00 | 0.000 | 0.219", "0.25 | 2.00 | 0.015 | 0.129", "0.50 | 4.00 | 0.060 | 0.061", "0.75 | 6.00 | 0.132 | 0.016", "1.00 | 7.99 | 0.237 | 0.000", "1.74 | 13.90 | (0.663) | 0.174", "2.35 | 18.80 | – | 0.616", "3.00 | 24.00 | – | 1.404", "3.69 | 29.53 | – | 2.595"]}, "host_crystal": {"primitive_cell_Å": ["3.2787 -3.2787 0.0000", "-3.2787 0.0000 -3.2787", "3.2787 3.2787 0.0000"], "supercell_matrix": [[-3, -6, -3], [-3, 0, 3], [-3, 0, -3]], "nearest_image_Å": 19.7, "means_over_directions_in_r²SCAN": {"optical_permittivity": 7.52, "static_permittivity": 10.7, "mean_longitudinal_optical_phonon_meV": 20}, "masses_of_one_band_and_valley_in_HSE06": {"electron": {"density_of_states": 0.097, "harmonic_mean": 0.097}, "hole": {"density_of_states": 0.79, "harmonic_mean": 0.22}}}, "run_times": ["HSE06 relaxation and search for lower electronic states in our DFT code, 3 runs (216 atoms): 90 to 157 s each on one H100.", "HSE06 in our DFT code: both charges' relaxations, the points of both curves, and the searches for lower electronic states (216 atoms): 753 s on one H100.", "HSE06 relaxation of the perfect supercell, and band edges in the primitive cell, in our DFT code (216 atoms): 21 s on one H100.", "HSE06 electron–phonon couplings with the band edges in our DFT code (216 atoms): 497 s on one H100.", "DD-r²SCAN in our DFT code: both charges' relaxations, the points of both curves, and the searches for lower electronic states (216 atoms): 2,249 s on one H100.", "DD-r²SCAN relaxation of the perfect supercell, and band edges in the primitive cell, in our DFT code (216 atoms): 25 s on one H100.", "HISS in our DFT code: both charges' relaxations, the points of both curves, and the searches for lower electronic states (216 atoms): 981 s on one H100.", "HISS relaxation of the perfect supercell, and band edges in the primitive cell, in our DFT code (216 atoms): 27 s on one H100.", "r²SCAN in our DFT code: both charges' relaxations, the points of both curves, and the searches for lower electronic states (216 atoms): 17,885 s on 32 vCPUs (Intel Xeon Platinum 8488C).", "r²SCAN relaxation of the perfect supercell, and band edges in the primitive cell, in our DFT code (216 atoms): 107 s on 32 vCPUs (Intel Xeon)."]}